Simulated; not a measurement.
{"material": "amorphous SiO₂/largely crystalline HfO₂ with an oxide layer of 75% Sr and 25% Lu", "family": "dipole layers between amorphous silica and largely crystalline hafnia", "design": {"dopant": "Sr", "codopant": "Lu", "share": 25}, "added_cations_1e14_per_cm2": {"Lu": 1.81, "Sr": 5.44}, "method": "Learned potentials made this structure. NEP89 quenched the two films, and PET-MAD relaxed them, and then, with every mass set to 25 u, melted the middle of the stack at 5000 K, held it at 3200 K for 4.5 ps, cooled it to 1400 K in 9 ps and then to 100 K, and relaxed it. r²SCAN at 500 eV (PAW, Γ point, dipole correction) then relaxed it for up to 12 steps, towards 0.12 eV/Å. Atoms tagged 0 stayed where the potentials put them, and those tagged 2 moved as one body. The undoped stacks' and crystalline oxides' values were calculated beforehand in the DFT code, with the same PAW files. A threshold shift is the vacuum step of a blank, which is the same stack with a layer of HfO₂, less this stack's.", "check_against_measurements": "This method missed its check: for six elements, differences between mean shifts were 0.32 V off, where 0.25 was allowed and predicting no change gives 0.44. That supports a large change's direction, and not its size. The other quantities are unchecked. No measured shift was compared for Lu. Measured with Sr alone, in other stacks: the most negative of five caps of unknown dose (Kirsch et al., Applied Physics Letters, 2008), whose shifts were 0.25 to 0.6 V in size (Sivasubramani et al., VLSI Symposium 2007).", "limits": "There is no silicon channel, gate metal or fixed charge, and the layer was put at the interface by hand. The potentials have no explicit long-range electrostatics. PET-MAD's energies favour large dipoles more than r²SCAN's do, so it probably exaggerates differences between layers. The slab's free faces can set its gap. The melt's height is fixed by an assumed volume for each oxide, which the added thickness mostly repeats.", "note": "This is one small glass. Its step scatters from glass to glass by 0.6 to 1.2 V, depending on the layer, so only the mean of many is a prediction. A state's shares are as the DFT code divides it among the atoms, and another division would give other shares.", "zero_of_the_shifts": "The blank only adds HfO₂ to HfO₂, which should shift nothing, yet its vacuum step lies 0.26 ± 0.05 V from that of the stack with no layer, for an unknown cause. So the zero of these shifts is unsure by about that much, and those from the blank were mostly more negative than the measured ones.", "threshold_shift_of_all_cells_V": {"mean": -1.041, "standard_error": 0.085, "cells": 128, "mean_from_the_stack_with_no_layer": -0.776}, "r2SCAN": {"vacuum_step_hafnia_less_silica_eV": -3.073, "slab_gap_eV": 2.249, "highest_filled_state_shares": {"O": 0.95, "Si": 0.05, "Hf": 0.0, "Lu": 0.0, "Sr": 0.0}, "lowest_empty_state_shares": {"O": 0.48, "Si": 0.0, "Hf": 0.52, "Lu": 0.0, "Sr": 0.0}, "threshold_shift_V": 1.398, "largest_force_left_eV_per_angstrom": 0.097, "dopants": {"Lu": {"effective_coordination_number": 5.08, "oxygen_bond_angstrom": 2.187, "share_of_its_oxygens_on_Si": 0.5, "share_of_its_oxygens_on_Hf": 0.58}, "Sr": {"effective_coordination_number": 5.5, "oxygen_bond_angstrom": 2.562, "share_of_its_oxygens_on_Si": 0.48, "share_of_its_oxygens_on_Hf": 0.59}}, "Si_O_Si_bridges": 45, "oxygens_on_one_Si": 8, "O_O_bonds": 0}, "structure_from_the_learned_potentials": {"cell_angstrom": [10.5, 10.5, 29.0], "elements": "O O O Si O O O Si Si Si O O O O Si O O O O O O O O O O Si Si O O O Si Si O Si O O Si O O O Si Si Si O Si O O Si O O O O O O O O Si O Si O O Si Si O Si O Si Si O Si O O O Hf O O Hf O O Hf O O O Hf O O Hf Hf Hf O O Hf Hf O O O Hf Hf O O O O O O O Hf O Hf Hf Hf O O O O O O O Hf O O Hf O O Hf O Hf O O O Hf Hf O Hf O O O O O O O O Hf Hf O O O Lu O Sr O O Sr Sr Lu O O O O Sr Sr Sr", "tags": "10011101101011011000001010011010111000100000101001110010001011000011011122122111111212222111221121222212211112121222111122112111111121211222212111111111111111111", "positions_angstrom": [[1.597, 5.075, 17.739], [8.244, 7.063, 5.106], [1.873, 1.411, 6.925], [1.541, 4.065, 13.652], [1.269, 5.212, 12.519], [2.273, 6.202, 10.137], [1.326, 9.439, 7.194], [6.429, 5.714, 10.447], [10.058, 2.772, 9.583], [7.905, 9.722, 8.401], [6.974, 1.064, 11.714], [9.821, 8.393, 6.384], [5.465, 6.891, 11.076], [2.143, 2.86, 12.745], [4.308, 3.884, 6.314], [2.152, 1.084, 10.975], [5.204, 5.113, 13.124], [9.495, 9.501, 8.731], [7.973, 9.884, 5.191], [5.726, 4.216, 5.591], [7.394, 2.097, 5.458], [3.8, 10.243, 7.42], [8.203, 3.354, 12.564], [7.485, 3.846, 7.508], [7.487, 6.045, 9.247], [7.238, 3.66, 5.895], [0.405, 1.994, 6.675], [0.965, 3.204, 10.256], [7.301, 5.369, 11.788], [1.698, 5.361, 7.661], [6.145, 0.763, 10.348], [2.68, 9.256, 8.042], [6.003, 2.142, 9.555], [3.164, 10.316, 10.896], [9.303, 1.778, 10.651], [7.784, 0.582, 7.521], [1.443, 4.853, 6.131], [3.001, 4.612, 5.62], [4.65, 5.427, 16.402], [8.394, 4.509, 5.116], [8.338, 4.94, 8.366], [3.43, 1.327, 7.315], [1.965, 6.646, 8.6], [0.536, 7.417, 8.657], [4.876, 6.654, 12.593], [4.382, 4.26, 7.918], [9.252, 4.171, 9.447], [0.031, 8.687, 7.787], [7.431, 8.528, 7.363], [2.518, 9.528, 9.626], [4.728, 0.114, 10.781], [3.594, 3.404, 10.631], [0.649, 3.451, 6.038], [0.347, 5.81, 5.327], [6.979, 9.999, 9.671], [4.195, 2.248, 6.227], [9.213, 5.822, 5.642], [9.158, 5.789, 7.269], [6.799, 4.339, 13.067], [9.852, 1.128, 5.794], [3.23, 6.828, 12.532], [2.257, 2.689, 11.103], [8.248, 0.815, 5.967], [3.086, 7.684, 7.982], [8.273, 8.459, 5.948], [10.147, 2.132, 8.07], [1.855, 6.528, 11.677], [4.682, 3.259, 9.327], [3.798, 1.894, 8.787], [8.38, 1.812, 12.047], [2.832, 9.548, 12.245], [5.617, 4.461, 10.007], [9.268, 0.986, 21.618], [5.345, 9.823, 22.319], [4.337, 9.774, 15.454], [4.071, 2.68, 23.516], [5.544, 6.144, 22.006], [8.198, 9.228, 19.08], [5.761, 9.265, 20.093], [1.846, 4.475, 19.751], [0.665, 9.941, 19.787], [6.893, 2.5, 19.581], [1.131, 9.592, 14.554], [2.964, 7.706, 23.263], [6.651, 7.578, 17.008], [1.176, 4.356, 21.823], [5.438, 2.61, 21.976], [7.898, 0.944, 23.154], [0.507, 6.353, 21.806], [9.08, 8.139, 13.986], [0.497, 2.549, 20.002], [10.398, 8.322, 15.378], [2.724, 4.359, 23.126], [3.525, 9.661, 23.711], [9.004, 3.679, 21.313], [9.648, 7.868, 21.228], [0.106, 2.555, 22.083], [1.972, 1.0, 19.38], [6.144, 8.092, 22.808], [6.993, 5.931, 23.504], [3.93, 4.264, 21.481], [6.459, 4.329, 21.599], [6.213, 2.997, 13.871], [8.858, 9.465, 23.117], [1.27, 8.301, 22.353], [8.935, 3.004, 19.342], [6.063, 0.417, 17.632], [2.789, 6.101, 16.432], [6.96, 0.413, 19.361], [8.119, 7.565, 22.678], [9.665, 3.801, 17.704], [9.267, 2.614, 23.636], [2.33, 6.403, 20.213], [1.593, 2.689, 23.688], [1.695, 6.115, 23.567], [1.248, 0.698, 22.148], [2.914, 2.834, 19.112], [6.95, 7.566, 19.063], [9.248, 9.839, 16.225], [7.279, 6.869, 20.985], [10.356, 9.794, 21.555], [3.998, 7.734, 21.605], [1.088, 0.787, 17.674], [4.207, 0.316, 17.032], [6.282, 0.001, 23.894], [9.996, 5.931, 17.936], [5.154, 6.56, 19.519], [8.861, 1.103, 18.722], [7.515, 5.202, 14.323], [3.648, 7.881, 19.519], [9.91, 9.884, 18.05], [8.006, 5.888, 18.428], [8.03, 4.257, 23.002], [3.865, 2.153, 16.434], [6.561, 0.882, 21.59], [6.732, 3.913, 16.635], [9.292, 6.169, 16.062], [6.792, 2.696, 23.484], [9.423, 5.99, 23.014], [3.948, 0.884, 21.64], [4.149, 5.972, 23.525], [7.293, 5.778, 16.269], [2.824, 1.08, 23.287], [3.212, 7.57, 17.668], [0.676, 7.564, 11.87], [5.242, 7.764, 13.698], [3.063, 8.686, 14.094], [0.018, 7.933, 17.655], [8.499, 2.708, 15.033], [0.196, 3.692, 14.443], [9.069, 0.994, 13.24], [0.232, 9.932, 12.289], [9.413, 6.009, 12.856], [4.746, 3.682, 15.149], [1.748, 7.151, 15.159], [2.633, 4.41, 14.862], [10.494, 5.407, 19.89], [3.379, 10.123, 18.856], [5.313, 4.075, 18.57], [1.334, 2.853, 16.477], [6.903, 9.116, 14.901]]}, "structure_after_r2SCAN": {"cell_angstrom": [10.5, 10.5, 29.0], "elements": "O O O Si O O O Si Si Si O O O O Si O O O O O O O O O O Si Si O O O Si Si O Si O O Si O O O Si Si Si O Si O O Si O O O O O O O O Si O Si O O Si Si O Si O Si Si O Si O O O Hf O O Hf O O Hf O O O Hf O O Hf Hf Hf O O Hf Hf O O O Hf Hf O O O O O O O Hf O Hf Hf Hf O O O O O O O Hf O O Hf O O Hf O Hf O O O Hf Hf O Hf O O O O O O O O Hf Hf O O O Lu O Sr O O Sr Sr Lu O O O O Sr Sr Sr", "tags": "10011101101011011000001010011010111000100000101001110010001011000011011122122111111212222111221121222212211112121222111122112111111121211222212111111111111111111", "positions_angstrom": [[1.843, 5.172, 17.571], [8.244, 7.063, 5.106], [1.873, 1.411, 6.925], [1.652, 4.158, 13.576], [1.352, 5.324, 12.486], [2.335, 6.213, 10.12], [1.326, 9.439, 7.194], [6.454, 5.739, 10.366], [10.086, 2.792, 9.562], [7.905, 9.722, 8.401], [7.015, 1.159, 11.654], [9.821, 8.393, 6.384], [5.515, 6.932, 10.987], [2.182, 2.929, 12.67], [4.308, 3.884, 6.314], [2.162, 1.14, 10.92], [5.344, 5.198, 13.07], [9.495, 9.501, 8.731], [7.973, 9.884, 5.191], [5.726, 4.216, 5.591], [7.394, 2.097, 5.458], [3.8, 10.243, 7.42], [8.354, 3.424, 12.465], [7.485, 3.846, 7.508], [7.492, 6.09, 9.173], [7.238, 3.66, 5.895], [0.405, 1.994, 6.675], [0.997, 3.274, 10.2], [7.39, 5.43, 11.675], [1.698, 5.361, 7.661], [6.187, 0.81, 10.298], [2.68, 9.256, 8.042], [6.038, 2.152, 9.455], [3.207, 10.395, 10.838], [9.401, 1.766, 10.65], [7.784, 0.582, 7.521], [1.443, 4.853, 6.131], [3.001, 4.612, 5.62], [4.901, 5.575, 16.226], [8.394, 4.509, 5.116], [8.338, 4.94, 8.366], [3.43, 1.327, 7.315], [1.965, 6.646, 8.6], [0.536, 7.417, 8.657], [4.989, 6.726, 12.524], [4.382, 4.26, 7.918], [9.237, 4.171, 9.461], [0.031, 8.687, 7.787], [7.431, 8.528, 7.363], [2.54, 9.553, 9.624], [4.767, 0.197, 10.759], [3.642, 3.441, 10.596], [0.649, 3.451, 6.038], [0.347, 5.81, 5.327], [6.996, 10.006, 9.683], [4.195, 2.248, 6.227], [9.213, 5.822, 5.642], [9.158, 5.789, 7.269], [6.962, 4.415, 12.96], [9.852, 1.128, 5.794], [3.345, 6.913, 12.493], [2.288, 2.744, 11.032], [8.248, 0.815, 5.967], [3.086, 7.684, 7.982], [8.273, 8.459, 5.948], [10.147, 2.132, 8.07], [1.967, 6.62, 11.642], [4.714, 3.264, 9.29], [3.798, 1.894, 8.787], [8.436, 1.855, 12.006], [2.906, 9.651, 12.206], [5.679, 4.45, 9.987], [9.558, 1.083, 21.437], [5.634, 9.919, 22.138], [4.556, 9.902, 15.305], [4.36, 2.777, 23.336], [5.834, 6.24, 21.825], [8.472, 9.354, 18.952], [6.021, 9.376, 19.917], [2.089, 4.578, 19.561], [0.926, 10.042, 19.608], [7.133, 2.61, 19.436], [1.277, 9.681, 14.481], [3.254, 7.802, 23.082], [6.893, 7.733, 16.873], [1.466, 4.453, 21.643], [5.728, 2.707, 21.795], [8.188, 1.04, 22.974], [0.796, 6.449, 21.625], [9.227, 8.25, 13.823], [0.763, 2.653, 19.819], [10.542, 8.376, 15.235], [3.014, 4.456, 22.945], [3.815, 9.757, 23.531], [9.287, 3.772, 21.145], [9.94, 7.966, 21.055], [0.395, 2.651, 21.902], [2.227, 1.093, 19.203], [6.433, 8.188, 22.627], [7.282, 6.027, 23.323], [4.22, 4.36, 21.3], [6.748, 4.425, 21.418], [6.373, 3.072, 13.752], [9.148, 9.561, 22.936], [1.559, 8.398, 22.173], [9.187, 3.118, 19.17], [6.315, 0.553, 17.47], [3.021, 6.201, 16.27], [7.227, 0.527, 19.184], [8.409, 7.662, 22.497], [9.907, 3.899, 17.532], [9.556, 2.71, 23.455], [2.592, 6.496, 20.07], [1.883, 2.786, 23.508], [1.984, 6.211, 23.386], [1.538, 0.794, 21.967], [3.175, 2.934, 18.949], [7.226, 7.689, 18.891], [9.415, 9.91, 16.086], [7.569, 6.968, 20.81], [10.645, 9.89, 21.374], [4.287, 7.83, 21.424], [1.341, 0.869, 17.503], [4.458, 0.434, 16.878], [6.571, 0.097, 23.713], [10.222, 6.026, 17.746], [5.431, 6.674, 19.345], [9.118, 1.228, 18.543], [7.69, 5.301, 14.19], [3.925, 7.996, 19.349], [10.158, 9.987, 17.868], [8.246, 5.995, 18.263], [8.32, 4.353, 22.821], [4.086, 2.264, 16.299], [6.851, 0.978, 21.409], [6.957, 4.043, 16.512], [9.484, 6.304, 15.9], [7.081, 2.792, 23.304], [9.712, 6.086, 22.833], [4.237, 0.98, 21.46], [4.439, 6.068, 23.344], [7.465, 5.915, 16.108], [3.113, 1.176, 23.106], [3.438, 7.656, 17.526], [0.813, 7.685, 11.811], [5.393, 7.864, 13.586], [3.217, 8.799, 14.012], [0.231, 8.029, 17.511], [8.67, 2.817, 14.965], [0.35, 3.765, 14.417], [9.049, 1.017, 13.233], [0.329, 10.044, 12.221], [9.504, 6.162, 12.616], [4.919, 3.799, 15.001], [1.92, 7.243, 15.059], [2.803, 4.507, 14.733], [10.74, 5.502, 19.709], [3.644, 10.224, 18.694], [5.547, 4.185, 18.431], [1.562, 2.938, 16.348], [7.139, 9.352, 14.584]]}, "run_times": ["melt and quench of 2 cells with the learned potential PET-MAD, 64 runs (161 atoms): 2,335 to 5,266 s each on 4 vCPUs (AMD EPYC, Intel Xeon).", "r²SCAN relaxation, 128 runs (161 atoms): 110 to 1,275 s each on 16 vCPUs (AMD EPYC, Intel Xeon).", "HSE06 single point, 4 runs (161 atoms): 382 to 676 s each on 16 vCPUs (AMD EPYC)."]}